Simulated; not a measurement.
{"formula": "RbSeF6", "space_group": "R-3m", "property": "band gap", "method": {"name": "HSE06, without phonons or spin–orbit coupling", "program": "dft", "known_error": "We have no test on such magnets, and in our tests on 44 magnetic insulators of 3d metals HSE06 missed the measured gap by 0.7 eV on average."}, "notes": ["Whether the gap is direct is judged in the zone of the magnetic cell, which is 4 times as large as the crystal's primitive cell and folds its bands.", "The remaining notes are on the crystal's structure and ground state.", "r²SCAN can choose the wrong magnetic order, or give one to a crystal that really has none."], "caution": "The crystal's structure or ground state is in some doubt; see the notes after the results.", "structure": {"cell": {"a": 7.691, "c": 7.534}, "sites": [["Rb", "3a", 0, 0, 0], ["Se", "3b", 0, 0, 0.5], ["F", "18h", 0.111, 0.889, 0.6426]], "relaxed_in": "r²SCAN", "starting_structure": "a calculated one from the Alexandria database"}, "values": {"band_gap_eV": 1.75, "gap_type": "direct", "least_direct_gap_eV": 1.75, "sizes_of_the_largest_moments_within_atomic_spheres_μB": {"Se": 0.16, "F": 0.13}}, "ground_state": {"method": "r²SCAN", "program": "dft", "energy_above_hull_meV_per_atom": 37, "band_gap_eV": 0.74, "magnetic_order": "antiferromagnetic", "kind_of_order_is_decided_in_this_method": false}, "notes_on_the_results": {"notes": ["The remaining notes are on the crystal's structure and ground state.", "The magnetic order is undecided, since the lowest states are too close to rank with confidence.", "The gap depends on the order: in r²SCAN and on the same k-points, another state, with a net moment of 1.0 μB per formula unit, has a gap that is 0.37 eV narrower."]}, "run_times": {"this_property": ["HSE06 single point with band energies (32 atoms, 16 k-points, bands at 2 k-points, spin-polarised): 72 s on 16 vCPUs (AMD EPYC)."]}}